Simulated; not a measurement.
{"series": "Capture at the levels of B_Ga–O_As in zinc-blende GaAs", "what_changes": "the charge", "about": "These values are gathered from the members' own records, and the series may have further members that aren't given here. A pair of members is compared in the methods that have both. The methods disagree on it if two put it in opposite orders, each by more than any stated margin, and it's otherwise too close to tell if one is within that margin. Signs are counted likewise. A percentage is null where the mean size is within the margin. Agreement between methods doesn't show that they're right.", "quantities": [{"quantity": "the level above the valence band, in eV", "methods_and_checks": ["DFT, in supercells of 120 to 224 sites, with the screened hybrid HSE06, r²SCAN with 1/ε∞ of exact exchange (DD-r²SCAN), the middle-range hybrid HISS and plain r²SCAN. Each has its own band edges and its own curves, along the line between the two charges' minima. A small v is a vacancy. HSE06's levels passed their lab check, missing 55 measured ones, mostly in Si, Ge and GaN, by 0.13 eV on average (10% of the gap), while HISS's and r²SCAN's failed it. HSE06's differences within a host missed by 0.14 eV, nearly their own mean size, its only three in oxides were about 0.4 eV too shallow, and no gate oxide or silicon nitride was checked."], "members": [{"member": "(+1/0)", "note": "0 is never the stable charge. Its own record has further notes. In B_Ga–O_As(+1), O has left its site. In B_Ga–O_As(0), O has left its site.", "HSE06": 1.01, "DD-r²SCAN": 0.93, "r²SCAN": 0.69}, {"member": "(-2/-3)", "note": "-2 is never the stable charge. Its own record has further notes. In B_Ga–O_As(-3), O has left its site.", "HSE06": 0.99, "DD-r²SCAN": 0.99, "HISS": 1.15, "r²SCAN": 0.77}], "agreement": {"margin": 0.03, "all methods": {"on_each_member's_sign": {"disagree": 0}, "on_each_pair's_order": {"agree": 0, "disagree": 0}}, "DD-r²SCAN against HSE06": {"on_each_member's_sign": {"disagree": 0}, "on_each_pair's_order": {"agree": 0, "disagree": 0}, "mean_difference": -0.04, "mean_absolute_difference_as_percent_of_the_mean_size": 4.0, "mean_absolute_difference_in_changes_between_members_as_percent_of_their_mean_size": null}, "r²SCAN against HSE06": {"on_each_member's_sign": {"disagree": 0}, "on_each_pair's_order": {"agree": 0, "disagree": 0}, "mean_difference": -0.27, "mean_absolute_difference_as_percent_of_the_mean_size": 27.0, "mean_absolute_difference_in_changes_between_members_as_percent_of_their_mean_size": null}}}, {"quantity": "the mean of the two charges' relaxation energies, in eV", "methods_and_checks": ["DFT, in supercells of 120 to 224 sites, with the screened hybrid HSE06, r²SCAN with 1/ε∞ of exact exchange (DD-r²SCAN), the middle-range hybrid HISS and plain r²SCAN. Each has its own band edges and its own curves, along the line between the two charges' minima. A small v is a vacancy. These missed their lab check: 20 in HSE06, mostly in GaN, were too large by 0.17 eV on average (53% of their mean), as an offset and not a factor, though changes within a host were good to 28%."], "members": [{"member": "(+1/0)", "note": "0 is never the stable charge. Its own record has further notes. In B_Ga–O_As(+1), O has left its site. In B_Ga–O_As(0), O has left its site."}, {"member": "(-2/-3)", "note": "-2 is never the stable charge. Its own record has further notes. In B_Ga–O_As(-3), O has left its site."}]}, {"quantity": "the classical barrier to capturing an electron, in eV, where the level is in the gap and the curves give one under 2.5", "methods_and_checks": ["DFT, in supercells of 120 to 224 sites, with the screened hybrid HSE06, r²SCAN with 1/ε∞ of exact exchange (DD-r²SCAN), the middle-range hybrid HISS and plain r²SCAN. Each has its own band edges and its own curves, along the line between the two charges' minima. A small v is a vacancy. These missed their lab check: half of 16 in HSE06 were 0.12 to 2.3 eV where the measured activation energy is under 0.09, so a high one doesn't show that the real capture is slow."], "members": [{"member": "(+1/0)", "note": "0 is never the stable charge. Its own record has further notes. In B_Ga–O_As(+1), O has left its site. In B_Ga–O_As(0), O has left its site.", "HSE06": 0.0, "DD-r²SCAN": 0.0, "r²SCAN": 0.02}, {"member": "(-2/-3)", "note": "-2 is never the stable charge. Its own record has further notes. In B_Ga–O_As(-3), O has left its site.", "HSE06": 0.01, "DD-r²SCAN": 0.01, "HISS": 0.06, "r²SCAN": 0.0}], "agreement": {"margin": 0.03, "all methods": {"on_each_member's_sign": {"agree": 0, "disagree": 0}, "on_each_pair's_order": {"agree": 0, "disagree": 0}}, "DD-r²SCAN against HSE06": {"on_each_member's_sign": {"agree": 0, "disagree": 0}, "on_each_pair's_order": {"agree": 0, "disagree": 0}, "mean_difference": 0.0, "mean_absolute_difference_as_percent_of_the_mean_size": null, "mean_absolute_difference_in_changes_between_members_as_percent_of_their_mean_size": null}, "r²SCAN against HSE06": {"on_each_member's_sign": {"agree": 0, "disagree": 0}, "on_each_pair's_order": {"agree": 0, "disagree": 0}, "mean_difference": 0.005, "mean_absolute_difference_as_percent_of_the_mean_size": null, "mean_absolute_difference_in_changes_between_members_as_percent_of_their_mean_size": null}}}, {"quantity": "the classical barrier to capturing a hole, in eV, where the level is in the gap and the curves give one under 2.5", "methods_and_checks": ["DFT, in supercells of 120 to 224 sites, with the screened hybrid HSE06, r²SCAN with 1/ε∞ of exact exchange (DD-r²SCAN), the middle-range hybrid HISS and plain r²SCAN. Each has its own band edges and its own curves, along the line between the two charges' minima. A small v is a vacancy. These missed their lab check: half of 16 in HSE06 were 0.12 to 2.3 eV where the measured activation energy is under 0.09, so a high one doesn't show that the real capture is slow."], "members": [{"member": "(+1/0)", "note": "0 is never the stable charge. Its own record has further notes. In B_Ga–O_As(+1), O has left its site. In B_Ga–O_As(0), O has left its site. HSE06's, DD-r²SCAN's and r²SCAN's rest on an extended curve.", "HSE06": 0.05, "DD-r²SCAN": 0.05, "r²SCAN": 0.01}, {"member": "(-2/-3)", "note": "-2 is never the stable charge. Its own record has further notes. In B_Ga–O_As(-3), O has left its site. HSE06's, DD-r²SCAN's, HISS's and r²SCAN's rest on an extended curve."}]}]}